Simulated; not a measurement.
{"formula": "SbOF3", "space_group": "P-1", "property": "Seebeck coefficient against doping and temperature", "of": {"carriers": "holes"}, "method": {"name": "Boltzmann equation at a constant relaxation time, on r²SCAN's bands with spin–orbit coupling and without rVV10", "program": "The DFT code and BoltzTraP2 26.3.1", "known_error": "In our only tests with gaps over 1 eV in r²SCAN, on three oxides and TiCoSb, whose gaps reach 2.2 eV, it fell short of all 14 measured coefficients, typically by a third."}, "notes": ["BoltzTraP2 interpolated the bands from 149 k-points that symmetry leaves distinct, and misses further points near the edges by about 1 meV.", "Each mass is that of one parabolic band with as many holes and the same conductivity or Seebeck coefficient.", "The values without an axis are for grains of all orientations side by side. In so low a symmetry the axes are the conductivity's principal ones, which are found anew at each doping and temperature.", "While one sign of carrier conducts, the coefficient depends on how the relaxation time changes with energy, and not on its length. The second set of values has scattering in proportion to the density of states, which in doped crystals missed measurements by more, nearly always falling short, and sometimes had the wrong sign.", "Doping only moves the Fermi level in the static crystal's bands, which is crude at 10²¹ per cm³. Phonon drag and polarons are left out, and whether the crystal can be so doped or so heated isn't calculated.", "The remaining notes are on the crystal's structure and ground state.", "The gap of a halide in r²SCAN+rVV10 is typically 25 to 35% too narrow, by our tests."], "caution": "Some of these results are doubtful; see the notes after them.", "values": {"net_doping_per_cm3": [1e+18, 1e+19, 1e+20, 1e+21], "seebeck_coefficient_microvolt_per_K": {"300 K": [751, 553, 354, 157], "600 K": [801, 602, 404, 204], "900 K": [826, 628, 430, 230]}, "seebeck_coefficient_with_scattering_by_density_of_states_microvolt_per_K": {"300 K": [728, 530, 332, 138], "600 K": [786, 588, 390, 191], "900 K": [816, 618, 419, 220]}, "seebeck_coefficient_by_axis_microvolt_per_K": {"best conducting": {"300 K": [749, 550, 352, 153], "600 K": [796, 598, 399, 199], "900 K": [821, 623, 424, 224]}, "second": {"300 K": [768, 569, 371, 178], "600 K": [816, 618, 420, 219], "900 K": [838, 640, 441, 241]}, "third": {"300 K": [721, 522, 324, 128], "600 K": [790, 592, 394, 199], "900 K": [840, 642, 444, 249]}}, "conductivity_over_relaxation_time_1e18_per_ohm_m_s": {"300 K": [0.0023, 0.023, 0.22, 2.0], "600 K": [0.0015, 0.015, 0.14, 1.3], "900 K": [0.001, 0.01, 0.1, 0.96]}, "conductivity_over_relaxation_time_by_axis_1e18_per_ohm_m_s": {"best conducting": {"300 K": [0.0051, 0.051, 0.5, 4.4], "600 K": [0.0032, 0.032, 0.31, 2.9], "900 K": [0.0022, 0.022, 0.22, 2.0]}, "second": {"300 K": [0.0014, 0.014, 0.14, 1.3], "600 K": [0.001, 0.01, 0.1, 0.98], "900 K": [0.00079, 0.0079, 0.078, 0.74]}, "third": {"300 K": [0.00034, 0.0033, 0.033, 0.25], "600 K": [0.00018, 0.0018, 0.018, 0.16], "900 K": [0.00013, 0.0013, 0.013, 0.12]}}, "fermi_level_below_the_valence_band_top_eV": {"300 K": [-0.18, -0.12, -0.06, 0.01], "600 K": [-0.4, -0.28, -0.16, -0.04], "900 K": [-0.64, -0.47, -0.29, -0.1]}, "conductivity_mass_in_electron_masses": {"300 K": [12, 12, 13, 14], "600 K": [19, 19, 19, 21], "900 K": [27, 27, 27, 29]}, "seebeck_mass_in_electron_masses": {"300 K": [7.4, 7.4, 7.3, 6.5], "600 K": [5.4, 5.4, 5.4, 5.0], "900 K": [4.4, 4.4, 4.4, 4.1]}, "highest_power_factor_over_relaxation_time_1e10_W_per_m_K2_s": {"300 K": 5.1, "600 K": 5.5, "900 K": 5.1}, "doping_at_that_power_factor_per_cm3": {"300 K": 7e+20, "600 K": 1e+21, "900 K": 1e+21}, "seebeck_coefficient_at_that_power_factor_microvolt_per_K": {"300 K": 186, "600 K": 204, "900 K": 230}, "gap_of_these_bands_eV": 3.69}, "structure": {"cell": {"a": 5.428, "b": 7.787, "c": 8.277, "alpha": 95.44, "beta": 115.02, "gamma": 100.42}, "sites": [["Sb", "2i", 0.0284, 0.0281, 0.2103], ["Sb", "2i", 0.0877, 0.3159, 0.5736], ["O", "2i", 0.0314, 0.7688, 0.6785], ["O", "2i", 0.1288, 0.8903, 0.3969], ["F", "2i", 0.0641, 0.8587, 0.0159], ["F", "2i", 0.184, 0.4475, 0.8003], ["F", "2i", 0.2336, 0.559, 0.5192], ["F", "2i", 0.3437, 0.1038, 0.9061], ["F", "2i", 0.4011, 0.1293, 0.2699], ["F", "2i", 0.4458, 0.2766, 0.6463]], "relaxed_in": "r²SCAN+rVV10", "starting_structure": "a calculated one from the Alexandria database"}, "ground_state": {"method": "r²SCAN+rVV10", "program": "dft", "energy_above_hull_meV_per_atom": 33, "magnetic_order": "none"}, "notes_on_the_results": {"notes": ["The holes are so heavy that they may hop rather than move in bands, which the calculation assumes.", "The bands have a gap of 3.69 eV, against a gap of 3.68 eV without spin–orbit coupling.", "Within 0.3 eV of their top, the valence bands have maxima at the zone-boundary point k = (0, 0.5, 0) (one valley), at Γ (one valley, 0.07 eV lower), at Γ (one valley, 0.22 eV lower) and at the zone-boundary point k = (0, 0, 0.5) (one valley, 0.25 eV lower). Here k is in the reciprocal axes of the conventional cell. Valleys with a barrier of under 15 meV between them count as one.", "The highest power factor is sought among the dopings of 10¹⁷ to 10²¹ per cm³ that give the coefficient the carriers' own sign, and leave the Fermi level within 0.5 eV of the gap. At 600 and 900 K it is still rising at one of those limits.", "The remaining notes are on the crystal's structure and ground state.", "The crystal's relaxation moved far from the starting structure.", "Another structure of this formula, one built by analogy with a form of IOF₃, in space group P2_12_12_1, whose strongest bonds, judged by their lengths, form a three-dimensional network, lies 27 meV per atom below the crystal."]}, "run_times": {"this_property": ["r²SCAN single point (20 atoms, 40 k-points): 17 s on 4 vCPUs (AMD EPYC).", "r²SCAN single point (20 atoms, 140 k-points): 16 s on 16 vCPUs (AMD EPYC).", "r²SCAN single point with band energies, 2 runs (20 atoms, 40 k-points): 8 s (bands at 14 k-points) and 24 s (bands at 128 k-points) on 16 vCPUs (AMD EPYC).", "r²SCAN+SOC single point with band energies, 3 runs (20 atoms, 40 k-points): from 19 s (bands at 7 k-points) to 36 s (bands at 111 k-points) on 16 vCPUs (AMD EPYC), summing to 82 s.", "BoltzTraP2, band interpolation and Boltzmann transport (20 atoms, 11 bands, 149 irreducible k-points): 6 s on 4 vCPUs (AMD EPYC).", "BoltzTraP2, band interpolation and search for valleys (20 atoms, 11 bands, 149 irreducible k-points): 3 s on 4 vCPUs (AMD EPYC).", "Together these used 36 vCPU-minutes."]}}